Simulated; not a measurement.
{"formula": "NbFe2Ru", "space_group": "F-43m", "property": "optical response and colour of a metal", "method": {"name": "r²SCAN", "program": "dft", "known_error": "In our tests on 21 metals, its reflectance near 633 nm missed the measured one by 4 percentage points in the median, but by 19 to 28 in copper, TiN and AuAl₂, and in an earlier test by 38 in VN."}, "notes": ["The spectrum is that of independent particles, without local fields or spin–orbit coupling. The free electrons' damping isn't calculated, but taken as 0.1 eV. The transitions between bands are smeared by 0.1 eV, and their lifetimes, which would smooth peaks and dips, are left out.", "A reflectance is a flat surface's at normal incidence, and the colour is that of its mirror reflection in daylight. They and ε are means over polarisations. The film is free-standing and has that mean ε, and the sunlight is AM1.5G. The sphere is far smaller than the wavelength, and a value for a range is a mean over photon energy. The dip is the lowest clear local minimum from 390 to 750 nm, and its place is only rough.", "These are the figures of the magnetic order that is given, and can change much with that order. The plasma energy and colour can be far off if the moments are false.", "The lowest plasmon is taken as the first energy at which ε₁ rises through zero with an ε₂ under 2, or under 5 if that zero is sharp. The strongest peak of energy loss can lie far higher. Over 8 eV ε₁ often grazes zero, so the plasmon can be many eV wide, and another zero could have counted. Its energy hasn't been tested against measurement.", "The remaining notes are on the crystal's structure and ground state.", "r²SCAN puts the magnetic metals Cr, Fe and Co too low in energy beside many of their compounds, so one that has been made can seem unstable, most of all where that element is among its competing phases.", "r²SCAN can give a metal moments that are too large, or that the real one lacks, and can choose the wrong order."], "structure": {"cell": {"a": 6.048}, "sites": [["Nb", "4a", 0, 0, 0], ["Fe", "4b", 0.5, 0.5, 0.5], ["Fe", "4c", 0.25, 0.25, 0.25], ["Ru", "4d", 0.75, 0.75, 0.75]], "relaxed_in": "r²SCAN", "starting_structure": "a calculated one from the Open Quantum Materials Database"}, "values": {"unscreened_plasma_energy_of_free_electrons_eV": 2.97, "lowest_plasmon_eV": 9.96, "interband_onset_eV": null, "reflectance_percent": {"450 nm": 56, "550 nm": 55, "633 nm": 56, "650 nm": 57}, "permittivity_at_633_nm": {"ε1": 3.1, "ε2": 26}, "dip_in_reflectance": {"wavelength_nm": 570, "reflectance_percent": 55}, "interband_ε2": {"0.5 eV": 81, "0.75 eV": 69, "1 eV": 72, "1.25 eV": 40, "1.5 eV": 36, "2 eV": 26, "3 eV": 22, "5 eV": 11}, "colour_CIELAB": {"L*": 80, "a*": -1, "b*": -1, "C*": 2}, "sunlight_absorbed_by_an_opaque_piece_percent": 38, "daylight_through_a_10_nm_film_percent": 15, "absorption_of_a_small_sphere_in_water_um2_per_um3": {"400 to 700 nm": 9.8, "700 to 1350 nm": 3.5}, "mean_interband_ε2_from_800_to_2500_nm": 59}, "ground_state": {"method": "r²SCAN", "program": "dft", "energy_above_hull_meV_per_atom": 69, "magnetic_order": "ferromagnetic"}, "notes_on_the_results": {"notes": ["The mean ε₁ first rises through zero at 0.30 eV, but with an ε₂ of 123 that is too damped to count as a plasmon. The lowest zero that is sharp, or has little loss, is the plasmon at 9.96 eV.", "Up to 8 eV, the mean ε₂ of the transitions between bands has local peaks of 87 at 0.9 eV and 28 at 3.7 eV. It is already over 1 at 0.3 eV, the lowest energy that is looked at, so no onset is given. A clear window, in which it stays under 1 just above the plasmon, is looked for only where the plasmon lies under 5 eV.", "Between 0.5 and 5 eV, a small sphere of it in water absorbs with its most prominent peak at 3.28 eV, where its cross-section for each volume is 18 μm² per μm³ and ε is 1.2 + 19i. By 5 eV that cross-section has risen further, to 46. The sphere's plasmon needs ε₁ near −3.5 and a small ε₂."]}, "run_times": {"this_property": ["r²SCAN single point with independent-particle optics (4 atoms, 16×16×16 k-mesh, 72 bands, k·p interpolation between the k-points, spin-polarised): 2.0 min on 4 vCPUs (AMD EPYC)."]}}